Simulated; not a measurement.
{"formula": "IrSnP", "space_group": "P2_1/c", "property": "electric field gradients and quadrupole couplings", "method": {"name": "r²SCAN", "program": "dft", "known_error": "These runs use's own PAW data, which differ from the ground state's."}, "notes": ["The gradients are for atoms at rest. Vzz is the tensor's principal value of largest size. A coupling is the size of eQVzz/h, for the isotope's tabulated quadrupole moment Q (Stone, IAEA, INDC(NDS)-0833, 2021).", "Spin–orbit coupling is left out, which can move the gradients at and beside Ir and Sn. In our tests it moved some heavy elements' by next to nothing, and Bi's in Bi₂Se₃ by over half."], "caution": "Some of these results are doubtful; see the notes after them.", "structure": {"cell": {"a": 6.252, "b": 6.162, "c": 6.329, "beta": 110.45}, "sites": [["Ir", "4e", 0.1956, 0.0274, 0.194], ["Sn", "4e", 0.3509, 0.6254, 0.1278], ["P", "4e", 0.1472, 0.1371, 0.8318]], "relaxed_in": "r²SCAN", "starting_structure": "a calculated one from the Alexandria database"}, "values": {"sites": {"Ir": {"Vzz_1e21_V_per_m2": -3.32, "asymmetry": 0.69, "Vzz_axis": "at 28° to its shortest bond (to P)", "isotope": "191Ir", "quadrupole_coupling_size_MHz": 65.5, "highest_NQR_line_MHz": 35.3}, "Sn": {"Vzz_1e21_V_per_m2": 16.4, "asymmetry": 0.24}, "P": {"Vzz_1e21_V_per_m2": -3.84, "asymmetry": 0.44}}}, "ground_state": {"method": "r²SCAN", "program": "dft", "energy_above_hull_meV_per_atom": 83, "magnetic_order": "none"}, "notes_on_the_results": {"notes": ["At Ir, a coarser mesh of k-points changes the gradient by 6%.", "By Löwdin's projections in the DFT code, Ir's d orbitals hold 8.06 electrons, and dxy + dx²−y² − (dxz + dyz)/2 − dz² is −0.14, with z along the axis of Vzz. These counts move charge from anions to cations, so they compare only between sites with like neighbours, and to about 0.03 electron. A positive imbalance makes Vzz more positive, but uneven p orbitals, which aren't counted, often outweigh it.", "The gradient at Ir is less sure than the known error says.", "At Sn and P, a coarser mesh of k-points may change the gradient by up to a quarter, or by 0.04 × 10²¹ V/m² where it is small."]}, "run_times": {"this_property": ["r²SCAN single point with electric field gradients (12 atoms, 864 k-points): 3.6 min on 4 vCPUs (Intel Xeon).", "r²SCAN single point with electric field gradients on a coarser k-mesh as a check (12 atoms, 392 k-points): 90 s on 4 vCPUs (Intel Xeon).", "r²SCAN single point (12 atoms, 392 k-points): 14 s on 16 vCPUs (AMD EPYC).", "Together these used 24 vCPU-minutes."]}}